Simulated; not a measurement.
{"material": "amorphous SiO₂/largely crystalline HfO₂ with an oxide layer of 50% Li and 50% Lu", "family": "dipole layers between amorphous silica and largely crystalline hafnia", "design": {"dopant": "Li", "codopant": "Lu", "share": 50}, "added_cations_1e14_per_cm2": {"Li": 3.63, "Lu": 3.63}, "method": "Learned potentials made this structure. NEP89 quenched the two films, and PET-MAD relaxed them, and then, with every mass set to 25 u, melted the middle of the stack at 5000 K, held it at 3200 K for 4.5 ps, cooled it to 1400 K in 9 ps and then to 100 K, and relaxed it. r²SCAN at 500 eV (PAW, Γ point, dipole correction) then relaxed it for up to 12 steps, towards 0.12 eV/Å. Atoms tagged 0 stayed where the potentials put them, and those tagged 2 moved as one body. The undoped stacks' and crystalline oxides' values were calculated beforehand in the DFT code, with the same PAW files. A threshold shift is the vacuum step of a blank, which is the same stack with a layer of HfO₂, less this stack's.", "check_against_measurements": "This method missed its check: for six elements, differences between mean shifts were 0.32 V off, where 0.25 was allowed and predicting no change gives 0.44. That supports a large change's direction, and not its size. The other quantities are unchecked. No measured shift was compared for Li. No measured shift was compared for Lu.", "limits": "There is no silicon channel, gate metal or fixed charge, and the layer was put at the interface by hand. The potentials have no explicit long-range electrostatics. PET-MAD's energies favour large dipoles more than r²SCAN's do, so it probably exaggerates differences between layers. The slab's free faces can set its gap. The melt's height is fixed by an assumed volume for each oxide, which the added thickness mostly repeats.", "note": "This is one small glass. Its step scatters from glass to glass by 0.6 to 1.2 V, depending on the layer, so only the mean of many is a prediction. A state's shares are as the DFT code divides it among the atoms, and another division would give other shares.", "zero_of_the_shifts": "The blank only adds HfO₂ to HfO₂, which should shift nothing, yet its vacuum step lies 0.26 ± 0.05 V from that of the stack with no layer, for an unknown cause. So the zero of these shifts is unsure by about that much, and those from the blank were mostly more negative than the measured ones.", "threshold_shift_of_all_cells_V": {"mean": -0.632, "standard_error": 0.084, "cells": 128, "mean_from_the_stack_with_no_layer": -0.367}, "r2SCAN": {"vacuum_step_hafnia_less_silica_eV": -2.026, "slab_gap_eV": 3.903, "highest_filled_state_shares": {"Si": 0.01, "O": 0.92, "Hf": 0.03, "Lu": 0.03, "Li": 0.01}, "lowest_empty_state_shares": {"Si": 0.0, "O": 0.41, "Hf": 0.58, "Lu": 0.0, "Li": 0.0}, "threshold_shift_V": -0.279, "largest_force_left_eV_per_angstrom": 0.229, "dopants": {"Li": {"effective_coordination_number": 3.2, "oxygen_bond_angstrom": 1.982, "share_of_its_oxygens_on_Si": 0.77, "share_of_its_oxygens_on_Hf": 0.62}, "Lu": {"effective_coordination_number": 5.25, "oxygen_bond_angstrom": 2.227, "share_of_its_oxygens_on_Si": 0.67, "share_of_its_oxygens_on_Hf": 0.57}}, "Si_O_Si_bridges": 36, "oxygens_on_one_Si": 24, "O_O_bonds": 0}, "structure_from_the_learned_potentials": {"cell_angstrom": [10.5, 10.5, 28.0], "elements": "Si O Si Si Si O O Si O O Si O O O O O Si O Si O O O O Si O Si Si O O O O Si O O O Si Si Si O O O Si Si Si Si O Si O O O O O O Si O O Si O O O O O O O O O Si O O Si O O Hf Hf O O O O Hf O Hf O O O O O O O Hf O O O O Hf Hf O O O Hf Hf O O Hf Hf O O O Hf O O O O O O O Hf Hf O Hf O O O O O O O O Hf O Hf O Hf Hf O O Hf O Hf O Hf O Hf Hf O O O Lu O Li O O Li Li Lu Lu Lu O Li O O", "tags": "0001010000011000011101010110001101000011101101101010110000110100111010112122212111221112112122221221222122112211222122111122111212112112212211111111111111111111", "positions_angstrom": [[4.517, 4.554, 6.143], [3.075, 4.313, 6.836], [4.161, 9.939, 6.16], [6.639, 0.896, 14.616], [8.043, 7.101, 6.226], [4.21, 0.907, 10.204], [4.951, 3.144, 5.487], [3.866, 0.668, 8.641], [1.1, 3.578, 8.503], [8.564, 9.489, 8.592], [5.426, 1.963, 6.504], [0.029, 9.981, 10.429], [0.196, 10.041, 13.077], [9.339, 2.092, 8.231], [1.422, 2.11, 6.396], [8.844, 5.83, 5.629], [1.598, 0.598, 6.976], [7.397, 8.513, 15.412], [2.533, 7.732, 15.975], [9.072, 7.414, 13.385], [9.036, 8.365, 6.288], [5.766, 6.008, 9.589], [6.899, 2.22, 7.069], [8.21, 9.608, 16.184], [2.257, 0.732, 8.455], [6.133, 5.496, 11.089], [8.962, 9.62, 10.154], [7.51, 6.721, 7.723], [4.508, 1.939, 7.857], [8.569, 0.456, 6.334], [8.972, 1.774, 17.644], [9.653, 7.294, 11.867], [5.689, 4.797, 7.25], [9.988, 4.925, 15.075], [2.621, 10.382, 5.941], [6.006, 6.187, 8.022], [9.541, 4.578, 6.345], [8.461, 1.982, 6.85], [6.4, 6.696, 12.096], [7.507, 4.568, 10.96], [8.756, 8.152, 10.841], [9.264, 9.726, 7.124], [6.842, 4.939, 16.49], [10.327, 3.752, 14.036], [1.624, 3.633, 6.95], [2.21, 1.661, 16.57], [0.92, 9.529, 11.736], [5.227, 0.574, 5.689], [5.033, 4.476, 11.672], [0.638, 4.596, 6.086], [2.47, 9.829, 11.626], [5.017, 7.252, 7.301], [0.701, 7.857, 11.927], [6.852, 0.418, 11.978], [9.304, 4.631, 7.978], [4.519, 5.859, 5.152], [5.155, 7.275, 5.675], [0.322, 10.137, 7.169], [5.171, 0.331, 14.364], [1.846, 9.216, 16.399], [6.736, 7.377, 5.291], [9.123, 3.674, 12.926], [4.384, 8.617, 5.254], [4.37, 9.854, 7.8], [1.327, 4.025, 13.46], [9.796, 3.406, 10.433], [9.004, 4.354, 11.461], [8.979, 3.137, 5.828], [7.019, 6.24, 17.474], [10.008, 3.449, 8.863], [6.047, 1.835, 12.091], [9.814, 5.756, 11.465], [3.576, 2.894, 21.328], [1.856, 1.714, 18.552], [8.819, 1.484, 20.842], [3.578, 1.522, 22.802], [1.828, 4.012, 21.026], [3.974, 8.097, 15.479], [0.077, 2.898, 21.323], [9.803, 5.512, 18.276], [5.101, 0.036, 18.935], [3.396, 2.932, 19.042], [5.324, 1.484, 20.842], [3.573, 6.782, 22.773], [0.486, 0.1, 18.6], [1.676, 4.255, 17.039], [5.73, 3.875, 17.048], [1.831, 9.269, 21.014], [3.651, 3.968, 17.26], [5.266, 9.059, 17.666], [7.076, 4.343, 22.846], [0.177, 2.786, 19.249], [3.572, 4.34, 22.848], [0.079, 8.152, 21.294], [5.324, 5.49, 22.412], [8.824, 4.009, 21.031], [10.484, 8.123, 19.204], [3.582, 9.578, 22.832], [8.829, 0.228, 22.42], [0.477, 5.757, 16.57], [5.324, 4.01, 21.036], [0.078, 4.342, 22.841], [7.079, 8.149, 21.298], [2.276, 2.359, 14.469], [0.075, 6.782, 22.766], [5.322, 6.737, 20.82], [3.036, 0.044, 18.701], [9.028, 3.706, 18.612], [5.333, 9.267, 21.017], [1.828, 6.742, 20.816], [4.238, 5.777, 17.712], [8.118, 3.943, 16.785], [7.073, 1.524, 22.803], [0.08, 9.58, 22.832], [0.078, 1.523, 22.793], [8.788, 7.31, 18.342], [3.58, 8.15, 21.296], [7.073, 6.782, 22.774], [6.832, 2.148, 17.299], [3.55, 8.108, 19.262], [8.539, 9.34, 17.751], [3.558, 2.359, 12.82], [8.82, 6.739, 20.817], [7.083, 9.579, 22.837], [4.982, 1.294, 17.357], [1.988, 7.042, 17.378], [7.074, 7.94, 19.29], [1.828, 5.49, 22.405], [9.731, 7.423, 16.502], [7.073, 2.896, 21.329], [0.084, 2.265, 14.672], [5.27, 7.22, 18.537], [8.826, 5.49, 22.407], [7.006, 0.61, 18.868], [7.23, 3.15, 19.194], [5.331, 0.228, 22.421], [1.832, 1.486, 20.84], [3.993, 0.422, 12.323], [8.828, 9.267, 21.015], [1.831, 0.228, 22.418], [7.196, 0.402, 16.098], [9.024, 0.346, 19.036], [1.756, 8.851, 18.526], [6.639, 2.456, 14.982], [1.555, 6.93, 14.913], [6.538, 5.3, 14.944], [5.268, 3.468, 13.55], [7.99, 0.222, 10.847], [10.37, 1.242, 16.23], [3.757, 3.55, 15.201], [5.697, 9.806, 11.999], [1.822, 5.809, 13.314], [9.598, 0.798, 13.803], [3.787, 10.343, 15.956], [10.499, 8.534, 14.598], [6.996, 7.113, 13.985], [7.686, 0.42, 13.45], [4.943, 2.704, 10.68], [2.701, 0.422, 14.171], [9.562, 10.175, 15.516]]}, "structure_after_r2SCAN": {"cell_angstrom": [10.5, 10.5, 28.0], "elements": "Si O Si Si Si O O Si O O Si O O O O O Si O Si O O O O Si O Si Si O O O O Si O O O Si Si Si O O O Si Si Si Si O Si O O O O O O Si O O Si O O O O O O O O O Si O O Si O O Hf Hf O O O O Hf O Hf O O O O O O O Hf O O O O Hf Hf O O O Hf Hf O O Hf Hf O O O Hf O O O O O O O Hf Hf O Hf O O O O O O O O Hf O Hf O Hf Hf O O Hf O Hf O Hf O Hf Hf O O O Lu O Li O O Li Li Lu Lu Lu O Li O O", "tags": "0001010000011000011101010110001101000011101101101010110000110100111010112122212111221112112122221221222122112211222122111122111212112112212211111111111111111111", "positions_angstrom": [[4.517, 4.554, 6.143], [3.075, 4.313, 6.836], [4.161, 9.939, 6.16], [6.665, 1.021, 14.552], [8.043, 7.101, 6.226], [4.182, 0.812, 10.223], [4.951, 3.144, 5.487], [3.866, 0.668, 8.641], [1.1, 3.578, 8.503], [8.564, 9.489, 8.592], [5.426, 1.963, 6.504], [-0.014, 9.9, 10.488], [0.124, 10.034, 13.126], [9.339, 2.092, 8.231], [1.422, 2.11, 6.396], [8.844, 5.83, 5.629], [1.598, 0.598, 6.976], [7.646, 8.61, 15.294], [2.531, 7.947, 15.725], [8.607, 7.45, 13.188], [9.036, 8.365, 6.288], [5.76, 6.046, 9.585], [6.899, 2.22, 7.069], [8.26, 9.785, 16.151], [2.257, 0.732, 8.455], [6.013, 5.462, 11.065], [8.936, 9.547, 10.142], [7.51, 6.721, 7.723], [4.508, 1.939, 7.857], [8.569, 0.456, 6.334], [8.98, 1.969, 17.507], [9.431, 7.244, 11.82], [5.689, 4.797, 7.25], [10.113, 5.076, 15.007], [2.621, 10.382, 5.941], [6.006, 6.187, 8.022], [9.541, 4.578, 6.345], [8.461, 1.982, 6.85], [6.03, 6.608, 12.161], [7.442, 4.615, 11.073], [8.68, 8.024, 10.646], [9.264, 9.726, 7.124], [6.845, 5.186, 16.349], [10.363, 3.849, 13.998], [1.624, 3.633, 6.95], [2.275, 1.823, 16.488], [0.852, 9.468, 11.824], [5.227, 0.574, 5.689], [4.938, 4.361, 11.503], [0.638, 4.596, 6.086], [2.422, 9.726, 11.735], [5.017, 7.252, 7.301], [0.482, 7.813, 12.051], [6.829, 0.314, 12.013], [9.304, 4.631, 7.978], [4.519, 5.859, 5.152], [5.155, 7.275, 5.675], [0.322, 10.137, 7.169], [5.205, 0.409, 14.376], [2.004, 9.416, 16.34], [6.736, 7.377, 5.291], [9.107, 3.661, 12.957], [4.384, 8.617, 5.254], [4.37, 9.854, 7.8], [1.323, 4.128, 13.326], [9.715, 3.409, 10.426], [8.951, 4.338, 11.493], [8.979, 3.137, 5.828], [7.037, 6.421, 17.422], [10.008, 3.449, 8.863], [5.972, 1.696, 12.067], [9.792, 5.717, 11.492], [3.597, 3.074, 21.224], [1.884, 1.9, 18.464], [8.84, 1.663, 20.738], [3.599, 1.702, 22.698], [1.85, 4.192, 20.921], [4.0, 8.19, 15.151], [0.098, 3.078, 21.219], [9.873, 5.666, 18.228], [5.159, 0.208, 18.842], [3.444, 3.091, 18.975], [5.346, 1.664, 20.738], [3.595, 6.962, 22.669], [0.527, 0.28, 18.425], [1.711, 4.383, 17.065], [5.758, 4.068, 16.879], [1.852, 9.449, 20.91], [3.708, 4.1, 17.19], [5.24, 9.236, 17.526], [7.098, 4.522, 22.742], [0.163, 2.9, 19.153], [3.594, 4.52, 22.744], [0.101, 8.332, 21.19], [5.346, 5.67, 22.307], [8.846, 4.189, 20.927], [10.55, 8.291, 19.106], [3.604, 9.758, 22.728], [8.85, 0.408, 22.315], [0.583, 5.918, 16.524], [5.346, 4.19, 20.932], [0.1, 4.522, 22.736], [7.1, 8.329, 21.194], [2.3, 2.496, 14.345], [0.097, 6.962, 22.662], [5.343, 6.917, 20.716], [3.087, 0.235, 18.607], [9.055, 3.882, 18.458], [5.355, 9.447, 20.912], [1.85, 6.922, 20.711], [4.27, 5.888, 17.723], [8.125, 4.171, 16.636], [7.095, 1.704, 22.699], [0.102, 9.76, 22.728], [0.1, 1.703, 22.689], [8.83, 7.46, 18.3], [3.602, 8.33, 21.191], [7.095, 6.962, 22.67], [6.869, 2.359, 17.174], [3.578, 8.28, 19.161], [8.556, 9.503, 17.718], [3.578, 2.392, 12.719], [8.842, 6.918, 20.712], [7.104, 9.759, 22.733], [5.012, 1.52, 17.298], [2.105, 7.213, 17.167], [7.076, 8.143, 19.2], [1.849, 5.67, 22.3], [9.789, 7.534, 16.518], [7.095, 3.076, 21.225], [0.155, 2.382, 14.66], [5.297, 7.379, 18.448], [8.847, 5.67, 22.302], [7.044, 0.81, 18.772], [7.258, 3.366, 19.07], [5.353, 0.408, 22.316], [1.854, 1.666, 20.736], [3.961, 0.392, 12.369], [8.85, 9.447, 20.91], [1.853, 0.408, 22.314], [7.207, 0.537, 16.044], [9.068, 0.562, 18.912], [1.813, 9.011, 18.389], [6.662, 2.589, 14.868], [1.445, 7.178, 14.762], [6.417, 5.664, 14.873], [5.253, 3.601, 13.473], [7.916, 0.088, 10.854], [10.657, 1.187, 16.15], [3.752, 3.7, 15.092], [5.731, 9.63, 12.228], [1.481, 6.065, 13.015], [9.656, 0.886, 13.829], [3.8, 10.588, 15.972], [10.035, 8.414, 14.478], [6.317, 7.664, 13.88], [7.721, 0.468, 13.438], [4.723, 2.639, 10.726], [2.728, 0.543, 14.128], [9.634, 10.281, 15.502]]}, "run_times": ["melt and quench of 2 cells with the learned potential PET-MAD, 64 runs (160 atoms): 1,886 to 5,383 s each on 4 vCPUs (AMD EPYC, Intel Xeon).", "r²SCAN relaxation, 128 runs (160 atoms): 102 to 1,441 s each on 16 vCPUs (AMD EPYC, Intel Xeon).", "HSE06 single point, 4 runs (160 atoms): 375 to 519 s each on 16 vCPUs (AMD EPYC)."]}